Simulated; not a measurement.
{"formula": "PbSO4", "space_group": "Pnma", "property": "orbital make-up of the electronic states", "method": {"name": "r²SCAN, with Löwdin's projections of the states", "program": "our DFT code", "known_error": "In our tests on 61 crystals, our DFT code and VASP agreed within 0.05 eV on a centre and 1 point on a share nine times in ten, but another choice of orbitals often changes a share by 10 to 60% of itself, and typically moves a centre by 0.1 eV, or by 0.3 for an early metal's d and 0.7 for a metal's p."}, "notes": ["Our DFT code projects the states on free atoms' orbitals, made orthogonal by Löwdin's method, and our own script averages over energy, so counts and shares are approximate.", "A shell's centre is the mean energy of the middle 80% of its filled states, over all its element's atoms, and its marks are the means around their 10% and 90% points. Its count includes its share of the bonds, so a formally empty shell has one too.", "What a shell has below the lowest energy that is counted, as in the 2s bands of N, O and F, is left out, so its count can be short.", "Energies are from the valence-band top, and states are counted down to −12 eV, or −17 for Pb 6s. A shell may have gaps between its marks, so its centre is a mean and needn't be a level. Weight in a distant band can pull a mark far out, and the centre too.", "The shares of the highest filled and the lowest empty state are means over any states that are degenerate with them. Those within 0.3 eV can differ, since a flatter band nearby can outweigh that state.", "The rest of the states lies in shells that aren't named, such as most elements' outer s, or in no orbital, as between the atoms.", "These states are calculated without spin–orbit coupling, which would split Pb 6p.", "The remaining notes are on the crystal's structure and ground state.", "The gap in r²SCAN is typically 20 to 30% too narrow, by our tests.", "With spin–orbit coupling a gap in r²SCAN is usually too narrow, so it needn't be nearer the real one than the gap without."], "caution": "The crystal's structure or ground state is in some doubt; see the notes after the results.", "values": {"filled_shells": {"Pb 6s": {"electrons_per_atom": 1.9, "centre_eV": -4.82, "lower_mark_eV": -8.1, "upper_mark_eV": -0.9}, "Pb 6p": {"electrons_per_atom": 0.8, "centre_eV": -4.14, "lower_mark_eV": -8.2, "upper_mark_eV": -1.3}, "S 3p": {"electrons_per_atom": 1.2, "centre_eV": -6.04, "lower_mark_eV": -7.1, "upper_mark_eV": -4.0}, "O 2p": {"electrons_per_atom": 4.9, "centre_eV": -2.84, "lower_mark_eV": -6.9, "upper_mark_eV": -0.5}}, "shares_within_0.3_eV_of_the_valence_band_top_percent": {"O 2p": 87, "Pb 6s": 10, "Pb 6p": 2, "the rest": 1}, "shares_within_0.3_eV_of_the_conduction_band_bottom_percent": {"Pb 6p": 77, "O 2p": 5, "S 3p": 2, "Pb 6s": 1, "the rest": 15}, "shares_of_the_highest_filled_state_percent": {"O 2p": 90, "Pb 6s": 8, "Pb 6p": 1, "the rest": 1}, "shares_of_the_lowest_empty_state_percent": {"Pb 6p": 77, "O 2p": 4, "S 3p": 2, "Pb 6s": 1, "the rest": 17}}, "structure": {"cell": {"a": 14.189, "b": 5.238, "c": 4.716}, "sites": [["Pb", "4c", 0.1005, 0.25, 0.2044], ["S", "4c", 0.3651, 0.25, 0.1637], ["O", "4c", 0.27, 0.25, 0.2838], ["O", "4c", 0.3646, 0.25, 0.8505], ["O", "8d", 0.0817, 0.5188, 0.76]], "relaxed_in": "r²SCAN", "starting_structure": "a calculated one from the Materials Project"}, "ground_state": {"method": "r²SCAN", "program": "our DFT code", "energy_above_hull_meV_per_atom": 33, "magnetic_order": "none"}, "notes_on_the_results": {"notes": ["The remaining notes are on the crystal's structure and ground state.", "The crystal's relaxation moved far from the starting structure.", "The crystal lies 33 meV per atom above another structure of this formula, a measured one (COD 9015524) in space group Pnma too but with its atoms arranged differently."]}, "run_times": {"this_property": ["Our DFT code, r²SCAN single point with density of states (24 atoms, 90 k-points, 528-point k-mesh for the density of states): 43 s on 16 vCPUs (AMD EPYC)."]}}